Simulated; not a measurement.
{"material": "AuAl₂ on 3C-SiC(110)", "family": "contacts to silicon carbide", "design": {"semiconductor": "3C-SiC", "face": "(110)", "contact": "AuAl2"}, "name": "AuAl₂ on 3C-SiC(110)", "semiconductor": "3C-SiC", "semiconductor_face": "(110)", "contact": "AuAl2", "contact_structure": "fluorite type", "contact_space_group": "Fm-3m", "spin": "none, so any magnetic order is left out", "terminating_element": null, "segregated_element": null, "method": "Periodic cells of alternating semiconductor and contact, each with two interfaces and its own orientation of the contact, which takes the strain. The learned potential PET-MAD chose each cell's endings and arrangement. Our DFT code then relaxed all but the semiconductor's middle in r²SCAN (PAW, 480 eV). A barrier joins r²SCAN's Fermi level to the bulk's HSE06 band edges through the electrostatic potential in that middle, with spin–orbit coupling in the valence edge. It and the interface energy are means of the cell's two interfaces. The interface energy is against the bulk semiconductor and the strained contact, whose strain energy is the learned potential's, at the chemical potentials given, which are in the middle of any range that is left free, and against the pure element for any added atoms. That with no reservoir has each cell at the potentials that favour it least, of those that the two crystals allow. A relaxation has settled once its forces are under 0.12 eV/Å and the next step promises under 0.03 eV, or once they are under 0.35 eV/Å and two steps have gained under 0.03 eV.", "check_against_measurements": {"summary": "This method failed its comparison with measurements on such contacts. Against 8 published barriers of cleanly laid or reacted contacts on bare 6H-SiC, it was 0.39 eV off (root mean square), and 0.18 eV too high on average. Seven more, on oxygen-covered 3C-SiC, were 0.71 eV too low. Over all 15, the difference between two contacts was 0.51 eV off, which is worse than the 0.41 eV of predicting none, and had the right sign in only 12 of 23 pairs that differ by 0.2 eV or more. Most compounds, and interface energies, are unchecked. The calculated gaps are 0.11 to 0.14 eV under the measured ones in Hara's thesis (Kyoto University). So these values are this method's, and aren't known to be a real contact's.", "properties": {}}, "notes": ["every interface is clean and at 0 K; the search lets the outer 3 to 4 Å of each crystal mix, which for a reactive metal can take up most or all of the contact, as that may be only 11 Å thick", "the search is short and can miss the lowest arrangement, and the barriers have no image lowering or band bending", "the k-mesh is shifted to leave out the zone's centre, so states at a band's very edge aren't sampled; a negative barrier means that the Fermi level lies in the band, and its size is rough", "VASP supplied the band edges' small steps from the k-mesh to the true extrema, and the spin–orbit shift"], "electron_barrier_eV": 0.83, "hole_barrier_eV": 1.39, "hse06_band_gap_eV": 2.22, "interface_energy_J_per_m2": 1.91, "interface_energy_with_no_reservoir_J_per_m2": 2.12, "values_are": "means over the cells", "cells_without_a_result": 0, "barrier_standard_error_eV": 0.19, "barrier_standard_error_is": "from the 0.27 eV by which such a contact's cells usually scatter", "chemical_potentials_against_the_elements_eV": {"Si": -0.36, "C": -0.36, "Au": -0.73, "Al": -0.36}, "cells": [{"contact_face": "(110)", "contact_strains_percent": [2.5, 2.5], "area_angstrom2": 53.6, "formula": "C52Al28Au17Si52", "electron_barrier_eV": 0.96, "hole_barrier_eV": 1.26, "interface_energy_J_per_m2": 1.76, "k_mesh": [4, 4, 1], "largest_force_eV_per_angstrom": 0.047, "relaxation_settled": true, "thickest_mixed_layer_angstrom": 0.0, "contact_atoms": 45, "contact_atoms_over_3.6_angstrom_from_the_semiconductors": 30, "structure_from_the_learned_potential": {"lattice_angstrom": [[6.157, 4.354, 0.0], [-6.157, 4.354, 0.0], [3.082, 0.038, 35.492]], "species": ["Al", "Al", "Al", "Al", "Au", "Au", "Au", "Au", "Au", "Au", "Al", "Al", "Al", "Al", "Si", "Si", "Si", "Si", "C", "C", "C", "C", "Si", "Si", "Si", "Si", "C", "C", "C", "C", "C", "C", "C", "C", "Si", "Si", "Si", "Si", "Si", "C", "Si", "C", "Si", "C", "Si", "C", "Si", "C", "Si", "C", "Si", "C", "Si", "C", "Si", "C", "Si", "C", "Si", "C", "Si", "C", "Si", "C", "Si", "C", "Si", "C", "Si", "C", "Si", "C", "Si", "C", "Si", "C", "Si", "C", "Si", "C", "Si", "C", "Si", "C", "Si", "C", "Si", "C", "Si", "C", "Si", "C", "Si", "C", "Si", "C", "Si", "C", "Si", "C", "Si", "C", "C", "Si", "Si", "C", "C", "C", "Si", "Si", "Si", "C", "C", "C", "Si", "Si", "C", "Si", "Al", "Al", "Al", "Al", "Au", "Au", "Au", "Au", "Au", "Al", "Al", "Al", "Al", "Al", "Al", "Al", "Al", "Au", "Au", "Al", "Al", "Al", "Al", "Au", "Au", "Al", "Al", "Al", "Al", "Au", "Au"], "cartesian_positions_angstrom": [[-1.487, 3.689, -14.508], [4.672, 3.692, -14.509], [1.479, 3.693, -14.506], [-4.677, 3.69, -14.508], [3.076, 5.832, -14.396], [-3.081, 5.831, -14.377], [-0.001, 3.685, -12.381], [-0.001, 8.039, -12.382], [3.077, 3.589, -12.352], [-3.081, 3.581, -12.352], [1.442, 5.938, -11.893], [-1.448, 1.582, -11.895], [-1.449, 5.938, -11.896], [1.443, 1.586, -11.894], [3.077, 4.396, -9.98], [-3.08, 4.395, -9.981], [-0.001, 4.388, -9.959], [-0.001, 0.034, -9.96], [-1.543, 1.075, -9.958], [1.54, 5.43, -9.958], [-1.543, 5.429, -9.959], [-4.616, 5.429, -9.959], [1.542, 6.534, -8.483], [-1.541, 6.534, -8.485], [-1.542, 2.18, -8.484], [1.541, 2.181, -8.484], [3.078, 3.256, -8.482], [-3.079, 3.257, -8.481], [-0.001, 3.25, -8.469], [0.0, 7.604, -8.469], [1.539, 1.091, -6.931], [-1.54, 5.445, -6.931], [1.539, 5.444, -6.93], [-1.54, 1.091, -6.93], [-3.078, 4.357, -6.934], [3.078, 4.356, -6.934], [-0.0, 4.357, -6.929], [-0.0, 0.003, -6.929], [1.539, 6.53, -5.39], [0.001, 3.265, -5.389], [-1.54, 6.529, -5.391], [-3.078, 3.265, -5.391], [-1.539, 2.176, -5.391], [3.078, 3.266, -5.392], [1.54, 2.176, -5.391], [-0.001, 7.618, -5.389], [-3.079, 4.354, -3.848], [1.539, 5.442, -3.848], [0.0, 0.0, -3.848], [-1.539, 5.442, -3.848], [0.0, 4.354, -3.848], [-1.539, 1.088, -3.848], [3.079, 4.354, -3.848], [1.539, 1.088, -3.848], [-1.539, 6.531, -2.309], [-3.079, 3.265, -2.309], [1.539, 2.177, -2.309], [0.0, 7.619, -2.309], [1.539, 6.531, -2.309], [0.0, 3.265, -2.309], [-1.539, 2.177, -2.309], [3.079, 3.265, -2.309], [-6.157, 4.354, -0.77], [-1.539, 5.442, -0.77], [3.079, 4.354, -0.77], [1.539, 1.088, -0.77], [-3.079, 4.354, -0.77], [1.539, 5.442, -0.77], [0.0, 4.354, -0.77], [-1.539, 1.088, -0.77], [1.539, 2.177, 0.77], [0.0, 7.619, 0.77], [-1.539, 2.177, 0.77], [3.079, 3.265, 0.77], [-1.539, 6.531, 0.77], [-3.079, 3.265, 0.77], [1.539, 6.531, 0.77], [0.0, 3.265, 0.77], [3.079, 4.354, 2.309], [1.539, 1.088, 2.309], [0.0, 4.354, 2.309], [-1.539, 1.088, 2.309], [-6.157, 4.354, 2.309], [-1.539, 5.442, 2.309], [-3.079, 4.354, 2.309], [1.539, 5.442, 2.309], [-1.539, 2.177, 3.848], [3.079, 3.265, 3.848], [1.539, 6.531, 3.848], [0.0, 3.265, 3.848], [1.539, 2.177, 3.848], [0.0, 7.619, 3.848], [-1.539, 6.531, 3.848], [-3.079, 3.265, 3.848], [0.002, 4.362, 5.385], [-1.543, 1.09, 5.388], [-3.08, 4.356, 5.391], [1.542, 5.447, 5.392], [3.082, 4.353, 5.391], [-4.619, 5.437, 5.378], [-0.005, -0.002, 5.395], [-1.538, 5.446, 5.397], [0.0, 3.25, 6.891], [1.54, 2.181, 6.914], [-1.546, 2.196, 6.933], [3.095, 3.24, 6.931], [-3.097, 3.263, 6.938], [-0.002, 7.616, 6.949], [1.526, 6.53, 6.959], [-1.521, 6.509, 6.98], [3.083, 4.406, 8.399], [-1.534, 1.108, 8.42], [1.523, 5.405, 8.426], [1.526, 1.127, 8.437], [0.003, 0.061, 8.438], [-3.1, 4.409, 8.435], [-1.513, 5.372, 8.468], [0.025, 4.298, 8.457], [1.155, 2.351, 10.02], [-1.644, 1.662, 10.361], [1.608, 5.884, 10.371], [-1.694, 5.88, 10.402], [-0.011, 7.898, 10.719], [-3.156, 3.651, 10.781], [3.148, 3.693, 10.792], [-0.003, 1.604, 12.484], [0.009, 5.805, 12.672], [-1.518, 3.749, 12.689], [1.511, 3.717, 12.729], [4.628, 3.718, 12.878], [-4.634, 3.74, 12.865], [1.558, 5.895, 14.799], [1.532, 1.551, 14.743], [-1.536, 1.556, 14.74], [-1.554, 5.889, 14.803], [3.051, 3.716, 14.854], [-3.049, 3.717, 14.839], [4.685, 3.72, 16.868], [-1.464, 3.723, 16.877], [-4.682, 3.722, 16.862], [1.46, 3.722, 16.884], [0.003, 5.9, 16.907], [-0.001, 1.538, 16.864], [1.553, 5.902, 18.998], [1.548, 1.544, 18.974], [-1.55, 1.544, 18.976], [-1.553, 5.901, 18.997], [3.08, 3.717, 18.905], [-3.076, 3.718, 18.902]]}, "structure_relaxed_in_r2scan": {"lattice_angstrom": [[6.157, 4.354, 0.0], [-6.157, 4.354, 0.0], [3.075, 0.101, 35.483]], "species": ["Al", "Al", "Al", "Al", "Au", "Au", "Au", "Au", "Au", "Au", "Al", "Al", "Al", "Al", "Si", "Si", "Si", "Si", "C", "C", "C", "C", "Si", "Si", "Si", "Si", "C", "C", "C", "C", "C", "C", "C", "C", "Si", "Si", "Si", "Si", "Si", "C", "Si", "C", "Si", "C", "Si", "C", "Si", "C", "Si", "C", "Si", "C", "Si", "C", "Si", "C", "Si", "C", "Si", "C", "Si", "C", "Si", "C", "Si", "C", "Si", "C", "Si", "C", "Si", "C", "Si", "C", "Si", "C", "Si", "C", "Si", "C", "Si", "C", "Si", "C", "Si", "C", "Si", "C", "Si", "C", "Si", "C", "Si", "C", "Si", "C", "Si", "C", "Si", "C", "Si", "C", "C", "Si", "Si", "C", "C", "C", "Si", "Si", "Si", "C", "C", "C", "Si", "Si", "C", "Si", "Al", "Al", "Al", "Al", "Au", "Au", "Au", "Au", "Au", "Al", "Al", "Al", "Al", "Al", "Al", "Al", "Al", "Au", "Au", "Al", "Al", "Al", "Al", "Au", "Au", "Al", "Al", "Al", "Al", "Au", "Au"], "cartesian_positions_angstrom": [[-1.518, 3.653, -14.518], [4.656, 3.67, -14.515], [1.512, 3.668, -14.518], [-4.657, 3.656, -14.517], [3.077, 5.828, -14.417], [-3.077, 5.828, -14.392], [-0.002, 3.714, -12.398], [0.002, 8.066, -12.397], [3.077, 3.615, -12.33], [-3.078, 3.603, -12.328], [1.461, 5.955, -11.862], [-1.462, 1.599, -11.862], [-1.464, 5.964, -11.861], [1.458, 1.604, -11.863], [3.078, 4.4, -9.966], [-3.079, 4.4, -9.967], [-0.001, 4.405, -9.953], [0.0, 0.045, -9.959], [-1.544, 1.076, -9.952], [1.542, 5.43, -9.952], [-1.544, 5.432, -9.954], [-4.613, 5.431, -9.953], [1.542, 6.534, -8.468], [-1.542, 6.535, -8.468], [-1.543, 2.179, -8.47], [1.542, 2.18, -8.47], [3.078, 3.256, -8.474], [-3.079, 3.256, -8.475], [-0.001, 3.25, -8.474], [0.0, 7.605, -8.472], [1.539, 1.09, -6.924], [-1.539, 5.444, -6.924], [1.539, 5.444, -6.923], [-1.54, 1.09, -6.924], [-3.078, 4.359, -6.932], [3.078, 4.359, -6.931], [0.0, 4.359, -6.93], [-0.0, 0.006, -6.93], [1.54, 6.53, -5.388], [0.0, 3.264, -5.391], [-1.54, 6.53, -5.388], [-3.078, 3.265, -5.391], [-1.54, 2.176, -5.389], [3.078, 3.265, -5.391], [1.54, 2.176, -5.389], [-0.0, 7.618, -5.391], [-3.079, 4.354, -3.848], [1.539, 5.442, -3.848], [0.0, 0.0, -3.848], [-1.539, 5.442, -3.848], [0.0, 4.354, -3.848], [-1.539, 1.088, -3.848], [3.079, 4.354, -3.848], [1.539, 1.088, -3.848], [-1.539, 6.531, -2.309], [-3.079, 3.265, -2.309], [1.539, 2.177, -2.309], [0.0, 7.619, -2.309], [1.539, 6.531, -2.309], [0.0, 3.265, -2.309], [-1.539, 2.177, -2.309], [3.079, 3.265, -2.309], [-6.157, 4.354, -0.77], [-1.539, 5.442, -0.77], [3.079, 4.354, -0.77], [1.539, 1.088, -0.77], [-3.079, 4.354, -0.77], [1.539, 5.442, -0.77], [0.0, 4.354, -0.77], [-1.539, 1.088, -0.77], [1.539, 2.177, 0.77], [0.0, 7.619, 0.77], [-1.539, 2.177, 0.77], [3.079, 3.265, 0.77], [-1.539, 6.531, 0.77], [-3.079, 3.265, 0.77], [1.539, 6.531, 0.77], [0.0, 3.265, 0.77], [3.079, 4.354, 2.309], [1.539, 1.088, 2.309], [0.0, 4.354, 2.309], [-1.539, 1.088, 2.309], [-6.157, 4.354, 2.309], [-1.539, 5.442, 2.309], [-3.079, 4.354, 2.309], [1.539, 5.442, 2.309], [-1.539, 2.177, 3.848], [3.079, 3.265, 3.848], [1.539, 6.531, 3.848], [0.0, 3.265, 3.848], [1.539, 2.177, 3.848], [0.0, 7.619, 3.848], [-1.539, 6.531, 3.848], [-3.079, 3.265, 3.848], [0.002, 4.36, 5.382], [-1.544, 1.091, 5.384], [-3.079, 4.358, 5.39], [1.543, 5.445, 5.39], [3.084, 4.354, 5.39], [-4.617, 5.436, 5.375], [-0.005, 0.002, 5.392], [-1.537, 5.444, 5.4], [0.001, 3.248, 6.883], [1.538, 2.179, 6.901], [-1.543, 2.196, 6.919], [3.095, 3.238, 6.935], [-3.096, 3.267, 6.943], [-0.002, 7.615, 6.944], [1.525, 6.531, 6.946], [-1.518, 6.508, 6.973], [3.076, 4.414, 8.398], [-1.537, 1.108, 8.418], [1.52, 5.412, 8.423], [1.524, 1.129, 8.441], [0.002, 0.063, 8.427], [-3.098, 4.425, 8.429], [-1.505, 5.368, 8.488], [0.037, 4.28, 8.46], [1.135, 2.375, 9.987], [-1.645, 1.675, 10.342], [1.597, 5.92, 10.339], [-1.675, 5.919, 10.397], [-0.019, 7.941, 10.703], [-3.156, 3.688, 10.804], [3.146, 3.729, 10.8], [0.0, 1.626, 12.508], [0.003, 5.845, 12.679], [-1.483, 3.769, 12.696], [1.483, 3.748, 12.73], [4.638, 3.74, 12.872], [-4.696, 3.753, 12.878], [1.545, 5.896, 14.8], [1.518, 1.575, 14.749], [-1.532, 1.557, 14.744], [-1.56, 5.896, 14.808], [3.048, 3.73, 14.848], [-3.06, 3.729, 14.815], [4.714, 3.727, 16.866], [-1.444, 3.73, 16.856], [-4.723, 3.73, 16.853], [1.424, 3.726, 16.872], [-0.006, 5.906, 16.891], [-0.012, 1.549, 16.857], [1.543, 5.918, 18.971], [1.538, 1.557, 18.948], [-1.553, 1.561, 18.952], [-1.552, 5.91, 18.972], [3.07, 3.733, 18.877], [-3.083, 3.739, 18.861]]}}, {"contact_face": "(100)", "contact_strains_percent": [2.5, -3.4], "area_angstrom2": 53.6, "formula": "C52Al26Au12Si52", "electron_barrier_eV": 0.7, "hole_barrier_eV": 1.52, "interface_energy_J_per_m2": 2.06, "k_mesh": [6, 4, 1], "largest_force_eV_per_angstrom": 0.084, "relaxation_settled": true, "thickest_mixed_layer_angstrom": 0.0, "contact_atoms": 38, "contact_atoms_over_3.6_angstrom_from_the_semiconductors": 24, "structure_from_the_learned_potential": {"lattice_angstrom": [[-6.157, 0.0, 0.0], [-3.079, -8.707, 0.0], [-0.005, 1.411, 33.405]], "species": ["Al", "Al", "Al", "Al", "Al", "Al", "Au", "Au", "Au", "Al", "Al", "Al", "Al", "Si", "C", "C", "Si", "Si", "Si", "C", "C", "C", "Si", "Si", "C", "C", "Si", "Si", "C", "C", "C", "Si", "Si", "C", "C", "Si", "Si", "Si", "C", "Si", "C", "Si", "C", "Si", "C", "Si", "C", "Si", "C", "Si", "C", "Si", "C", "Si", "C", "Si", "C", "Si", "C", "Si", "C", "Si", "C", "Si", "C", "Si", "C", "Si", "C", "Si", "C", "Si", "C", "Si", "C", "Si", "C", "Si", "C", "Si", "C", "Si", "C", "Si", "C", "Si", "C", "Si", "C", "Si", "C", "Si", "C", "Si", "C", "Si", "C", "Si", "C", "Si", "C", "Si", "Si", "C", "C", "Si", "Si", "C", "C", "C", "C", "Si", "Si", "Si", "C", "C", "Si", "Al", "Al", "Al", "Al", "Au", "Au", "Au", "Al", "Al", "Al", "Al", "Al", "Al", "Au", "Au", "Au", "Al", "Al", "Al", "Al", "Al", "Al", "Au", "Au", "Au"], "cartesian_positions_angstrom": [[-4.694, 0.002, -14.587], [-1.466, 0.002, -14.593], [-4.477, -5.741, -14.492], [-7.836, -5.74, -14.491], [-1.563, -2.869, -14.249], [-4.598, -2.867, -14.248], [-6.154, -7.226, -13.377], [-6.161, -1.185, -12.859], [-3.078, -4.508, -12.649], [-4.788, -6.183, -11.531], [-7.521, -6.184, -11.531], [-1.785, -2.161, -11.506], [-4.383, -2.161, -11.507], [-3.08, -8.669, -10.136], [-4.621, -7.604, -10.09], [-7.694, -7.605, -10.09], [-6.158, -8.71, -10.049], [-3.081, -4.284, -9.96], [-6.158, -4.366, -9.956], [-1.52, -3.283, -9.921], [-4.64, -3.281, -9.919], [-6.157, -1.056, -8.53], [-4.618, -6.562, -8.491], [-7.696, -6.561, -8.492], [-3.079, -5.477, -8.496], [-3.078, -1.077, -8.476], [-1.527, -2.157, -8.452], [-4.63, -2.156, -8.452], [-6.156, -5.479, -8.441], [-7.698, -7.624, -6.935], [-4.616, -7.624, -6.934], [-3.078, -8.701, -6.95], [-3.078, -4.352, -6.939], [-1.536, -3.259, -6.919], [-4.621, -3.26, -6.919], [-6.157, -8.704, -6.93], [-6.158, -4.357, -6.922], [-7.697, -6.532, -5.393], [-6.157, -1.086, -5.4], [-4.617, -6.532, -5.393], [-3.079, -1.087, -5.388], [-4.617, -2.175, -5.385], [-6.157, -5.446, -5.383], [-1.539, -2.174, -5.385], [-3.078, -5.442, -5.397], [-6.157, -4.354, -3.848], [-7.696, -7.619, -3.848], [-3.079, -4.354, -3.848], [-4.618, -7.619, -3.848], [-3.079, 0.0, -3.848], [-4.618, -3.265, -3.848], [0.0, 0.0, -3.848], [-1.539, -3.265, -3.848], [-4.618, -2.177, -2.309], [-6.157, -5.442, -2.309], [-1.539, -2.177, -2.309], [-3.079, -5.442, -2.309], [-4.618, -6.531, -2.309], [-3.079, -1.088, -2.309], [-7.696, -6.531, -2.309], [-6.157, -1.088, -2.309], [-3.079, 0.0, -0.77], [-4.618, -3.265, -0.77], [0.0, 0.0, -0.77], [-1.539, -3.265, -0.77], [-3.079, -4.354, -0.77], [-4.618, -7.619, -0.77], [-6.157, -4.354, -0.77], [-7.696, -7.619, -0.77], [-4.618, -6.531, 0.77], [-3.079, -1.088, 0.77], [-7.696, -6.531, 0.77], [-6.157, -1.088, 0.77], [-1.539, -2.177, 0.77], [-3.079, -5.442, 0.77], [-4.618, -2.177, 0.77], [-6.157, -5.442, 0.77], [-3.079, -4.354, 2.309], [-4.618, -7.619, 2.309], [-6.157, -4.354, 2.309], [-7.696, -7.619, 2.309], [0.0, 0.0, 2.309], [-1.539, -3.265, 2.309], [-3.079, 0.0, 2.309], [-4.618, -3.265, 2.309], [-1.539, -2.177, 3.848], [-3.079, -5.442, 3.848], [-4.618, -2.177, 3.848], [-6.157, -5.442, 3.848], [-7.696, -6.531, 3.848], [-6.157, -1.088, 3.848], [-4.618, -6.531, 3.848], [-3.079, -1.088, 3.848], [0.0, -0.004, 5.385], [-1.542, -3.271, 5.39], [-3.079, -0.001, 5.397], [-4.615, -3.271, 5.39], [-6.157, -4.349, 5.388], [-7.7, -7.615, 5.379], [-3.078, -4.351, 5.406], [-4.614, -7.615, 5.379], [-7.708, -6.511, 6.912], [-4.607, -6.512, 6.912], [-6.157, -1.128, 6.903], [-6.157, -5.431, 6.934], [-1.54, -2.211, 6.95], [-4.618, -2.211, 6.95], [-3.079, -1.126, 6.954], [-3.079, -5.413, 6.986], [-7.716, -7.638, 8.377], [-4.6, -7.639, 8.378], [-3.079, -8.72, 8.416], [-6.159, -8.643, 8.42], [-6.157, -4.359, 8.509], [-1.536, -3.255, 8.548], [-4.62, -3.256, 8.548], [-3.078, -4.32, 8.595], [-7.454, -6.511, 9.961], [-4.863, -6.515, 9.962], [-1.369, -1.826, 9.984], [-4.786, -1.827, 9.983], [-3.08, -0.149, 11.116], [-3.081, -5.546, 11.311], [-6.154, -2.869, 11.826], [-7.697, -7.229, 12.709], [-4.628, -7.233, 12.707], [-1.678, -1.392, 12.947], [-4.479, -1.39, 12.951], [-4.547, -4.357, 13.036], [-7.769, -4.355, 13.032], [-6.159, 0.033, 14.283], [-6.159, -5.905, 14.357], [-3.078, -2.855, 14.563], [-4.702, -4.358, 15.923], [-1.457, -1.441, 15.975], [-7.676, -7.323, 15.897], [-4.646, -7.322, 15.895], [-7.616, -4.357, 15.924], [-4.706, -1.441, 15.972], [-3.083, -0.118, 17.496], [-3.081, -5.796, 17.299], [-6.158, -2.884, 17.6]]}, "structure_relaxed_in_r2scan": {"lattice_angstrom": [[-6.157, 0.0, 0.0], [-3.079, -8.707, 0.0], [0.009, 1.381, 33.352]], "species": ["Al", "Al", "Al", "Al", "Al", "Al", "Au", "Au", "Au", "Al", "Al", "Al", "Al", "Si", "C", "C", "Si", "Si", "Si", "C", "C", "C", "Si", "Si", "C", "C", "Si", "Si", "C", "C", "C", "Si", "Si", "C", "C", "Si", "Si", "Si", "C", "Si", "C", "Si", "C", "Si", "C", "Si", "C", "Si", "C", "Si", "C", "Si", "C", "Si", "C", "Si", "C", "Si", "C", "Si", "C", "Si", "C", "Si", "C", "Si", "C", "Si", "C", "Si", "C", "Si", "C", "Si", "C", "Si", "C", "Si", "C", "Si", "C", "Si", "C", "Si", "C", "Si", "C", "Si", "C", "Si", "C", "Si", "C", "Si", "C", "Si", "C", "Si", "C", "Si", "C", "Si", "Si", "C", "C", "Si", "Si", "C", "C", "C", "C", "Si", "Si", "Si", "C", "C", "Si", "Al", "Al", "Al", "Al", "Au", "Au", "Au", "Al", "Al", "Al", "Al", "Al", "Al", "Au", "Au", "Au", "Al", "Al", "Al", "Al", "Al", "Al", "Au", "Au", "Au"], "cartesian_positions_angstrom": [[-4.72, -0.027, -14.569], [-1.442, -0.042, -14.579], [-4.504, -5.737, -14.46], [-7.803, -5.752, -14.457], [-1.557, -2.886, -14.263], [-4.613, -2.88, -14.259], [-6.15, -7.31, -13.356], [-6.167, -1.227, -12.859], [-3.07, -4.513, -12.642], [-4.778, -6.2, -11.551], [-7.521, -6.196, -11.553], [-1.784, -2.206, -11.54], [-4.389, -2.186, -11.53], [-3.075, -8.653, -10.14], [-4.624, -7.597, -10.089], [-7.689, -7.59, -10.09], [-6.159, -8.712, -10.059], [-3.082, -4.281, -9.974], [-6.156, -4.364, -9.973], [-1.525, -3.274, -9.924], [-4.636, -3.272, -9.923], [-6.157, -1.05, -8.531], [-4.624, -6.557, -8.488], [-7.69, -6.555, -8.488], [-3.079, -5.473, -8.501], [-3.079, -1.073, -8.475], [-1.526, -2.157, -8.45], [-4.632, -2.156, -8.449], [-6.157, -5.466, -8.437], [-7.697, -7.621, -6.935], [-4.618, -7.621, -6.934], [-3.078, -8.699, -6.952], [-3.079, -4.351, -6.942], [-1.537, -3.259, -6.919], [-4.621, -3.258, -6.918], [-6.157, -8.705, -6.93], [-6.157, -4.359, -6.918], [-7.696, -6.532, -5.392], [-6.157, -1.086, -5.402], [-4.618, -6.532, -5.392], [-3.078, -1.086, -5.388], [-4.617, -2.176, -5.383], [-6.157, -5.444, -5.381], [-1.54, -2.176, -5.384], [-3.078, -5.442, -5.398], [-6.157, -4.354, -3.848], [-7.696, -7.619, -3.848], [-3.079, -4.354, -3.848], [-4.618, -7.619, -3.848], [-3.079, 0.0, -3.848], [-4.618, -3.265, -3.848], [0.0, 0.0, -3.848], [-1.539, -3.265, -3.848], [-4.618, -2.177, -2.309], [-6.157, -5.442, -2.309], [-1.539, -2.177, -2.309], [-3.079, -5.442, -2.309], [-4.618, -6.531, -2.309], [-3.079, -1.088, -2.309], [-7.696, -6.531, -2.309], [-6.157, -1.088, -2.309], [-3.079, 0.0, -0.77], [-4.618, -3.265, -0.77], [0.0, 0.0, -0.77], [-1.539, -3.265, -0.77], [-3.079, -4.354, -0.77], [-4.618, -7.619, -0.77], [-6.157, -4.354, -0.77], [-7.696, -7.619, -0.77], [-4.618, -6.531, 0.77], [-3.079, -1.088, 0.77], [-7.696, -6.531, 0.77], [-6.157, -1.088, 0.77], [-1.539, -2.177, 0.77], [-3.079, -5.442, 0.77], [-4.618, -2.177, 0.77], [-6.157, -5.442, 0.77], [-3.079, -4.354, 2.309], [-4.618, -7.619, 2.309], [-6.157, -4.354, 2.309], [-7.696, -7.619, 2.309], [0.0, 0.0, 2.309], [-1.539, -3.265, 2.309], [-3.079, 0.0, 2.309], [-4.618, -3.265, 2.309], [-1.539, -2.177, 3.848], [-3.079, -5.442, 3.848], [-4.618, -2.177, 3.848], [-6.157, -5.442, 3.848], [-7.696, -6.531, 3.848], [-6.157, -1.088, 3.848], [-4.618, -6.531, 3.848], [-3.079, -1.088, 3.848], [-0.001, -0.003, 5.381], [-1.542, -3.265, 5.39], [-3.079, 0.003, 5.398], [-4.617, -3.266, 5.39], [-6.158, -4.348, 5.389], [-7.7, -7.611, 5.381], [-3.079, -4.346, 5.403], [-4.616, -7.61, 5.381], [-7.711, -6.509, 6.912], [-4.608, -6.507, 6.912], [-6.158, -1.108, 6.896], [-6.16, -5.422, 6.937], [-1.534, -2.197, 6.942], [-4.625, -2.199, 6.943], [-3.08, -1.114, 6.958], [-3.08, -5.402, 6.982], [-7.718, -7.621, 8.39], [-4.608, -7.617, 8.389], [-3.085, -8.715, 8.435], [-6.161, -8.632, 8.437], [-6.16, -4.348, 8.518], [-1.533, -3.23, 8.544], [-4.624, -3.238, 8.546], [-3.074, -4.296, 8.588], [-7.482, -6.528, 9.999], [-4.859, -6.554, 10.014], [-1.36, -1.818, 10.0], [-4.781, -1.828, 10.004], [-3.077, -0.15, 11.105], [-3.095, -5.632, 11.4], [-6.151, -2.95, 11.792], [-7.683, -7.271, 12.757], [-4.632, -7.277, 12.746], [-1.661, -1.429, 12.896], [-4.492, -1.427, 12.906], [-4.558, -4.394, 13.058], [-7.754, -4.392, 13.043], [-6.162, -0.045, 14.28], [-6.151, -5.904, 14.405], [-3.075, -2.864, 14.526], [-4.651, -4.384, 15.918], [-1.451, -1.479, 15.95], [-7.709, -7.347, 15.847], [-4.595, -7.339, 15.86], [-7.652, -4.384, 15.932], [-4.697, -1.472, 15.961], [-3.073, -0.12, 17.439], [-3.076, -5.836, 17.316], [-6.153, -2.931, 17.529]]}}], "notes_on_the_results": {"notes": ["the search could add or remove atoms at the chemical potentials given, as if from a reservoir, and the interface energy includes what that gained; had the two crystals been their only source, with pure elements left over, the same cells would give 2.12 J/m², or less if those elements reacted in turn"]}, "run_times": ["structure search with the learned potential PET-MAD, 2 runs (142 to 149 atoms): 587 to 693 s each on 16 vCPUs (AMD EPYC, Intel Xeon).", "r²SCAN relaxation in our DFT code, 2 runs (142 to 149 atoms): 53 to 83 s each on 16 vCPUs (AMD EPYC).", "r²SCAN single point in our DFT code (149 atoms): 204 s on 16 vCPUs (AMD EPYC).", "r²SCAN single point in our DFT code (142 atoms): 98 s on 16 vCPUs (AMD EPYC)."]}